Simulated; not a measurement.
{"step": "AlH(CH3)I* → AlH(CH3)* + I*", "face": "θ-CuAl₂(001)", "about": "Part of a network of reactions for the thermal atomic layer deposition of CuAl2 on itself. The slab was cut from the crystal at rev-vdW-DF2's lattice (a = 6.044, c = 4.870 Å), and is 7.1 Å thick, with its lowest 55% of atoms held and Al outermost. In rev-vdW-DF2 it had the lowest surface energy of 29 endings of 9 low-index faces that aren't polar, each in its smallest cell, at chemical potentials midway between those of the film's equilibria with its two neighbouring solids. In rev-vdW-DF2's tests of this slab with Cl, CO and an adatom, a finer k-mesh than the energies' moved an energy of adsorption by up to 0.07 eV (5.8%), a wider cell (where the site was the same) by 0.02 eV (1.8%), and more held layers by 0.10 eV (8.0%), where the percentages are of those energies' mean size. The film is taken to be this form of the crystal, though it may grow in another, or be amorphous.", "method": "Plane-wave PAW DFT in our DFT code. rev-vdW-DF2 made the structures and vibrations, from starts that learned potentials proposed, and r²SCAN+rVV10, optB88-vdW and RPBE are single points on those structures. optB88-vdW is close kin to rev-vdW-DF2, so their agreement shows little, and RPBE has no dispersion, so it binds large fragments too weakly. A star marks what is adsorbed. Each fragment is alone in its cell on a clean face, where a film that grows is crowded and rough. Energies are electronic, with no zero-point energy unless they say so. The slab is Al64Cu24, with its lowest 48 atoms held, in a cell of 1.46 nm² by 25 Å, with a dipole correction. Its k-mesh is 3×3 for structures and 3×3 for energies, which are extrapolated from a Gaussian smearing of 0.2 eV. Each energy had a search for lower electronic states. rev-vdW-DF2's also tested for a magnet, and the other methods have spin only where it found one. Wavenumbers are with the slab held still, so by the reduced mass the stretch of a bond to one of its atoms is too low, by up to about half where that atom is much the lighter. Reactants and products are each at their lowest found, and apart, from runs that aren't among those timed here. Free molecules and solids were relaxed in rev-vdW-DF2 too, in cells and meshes of their own, and each method has one cutoff for them and the slab. Atoms count as bonded within 1.22 times the sum of their covalent radii plus 0.1 Å, and hollows of different stacking aren't told apart.", "search": "The learned potential PET-MAD began 18 scans and 40 guesses with the bonds half made, and refined the lowest, which it also tried at 24 other places. Another learned potential climbed from 32 copies of the lowest tops. DFT tried 4 of the lowest paths, and a lower one may exist. Moves between sites and conformers are taken to be faster than the step. One calculator jumped between all these structures, which is the likely cause of any warning on its trajectory's energy.", "known_errors": ["Against 15 barriers of small molecules on Ru, Rh, Ir and NiAl, derived from measurements (three are those of functionals that match molecular beams, one of them RPBE), the mean absolute error was 0.41 eV (46% of the mean size) in rev-vdW-DF2, 0.50 (55%) in r²SCAN+rVV10, 0.35 (39%) in optB88-vdW and 0.16 (18%) in RPBE. On average rev-vdW-DF2 put the 7 from the gas 0.56 eV (77%) too low, the 5 splittings on the surface 0.29 eV (31%) too low and the 3 recombinations 0.28 eV (22%) too high. In rev-vdW-DF2, 29 differences between them of over 0.2 eV (0.87 on average) were 58% off, and 86% had the right sign. So rev-vdW-DF2 missed our pass mark (0.2 eV and 25%, with differences under 50% off and 85% right in sign). RPBE met it. Trends between faces are barely tested. No measured case had a halogen, a precursor or a large ligand, or was on Mo or a silicide.", "In all 26 whole reactions that were checked against tabulated enthalpies (of metal halides, carbonyls and RuO₄), all four methods put the way from the gaseous precursor to the film too far uphill, by a mean 1.6 to 1.9 eV a molecule (47% to 57% of the mean size). Their spread doesn't show this error, and how it's shared among the steps is unknown.", "A random 162 steps were searched again on PET-MAD alone, about three times as hard and from another seed. In rev-vdW-DF2 its top was over 0.1 eV lower (about 14% of a typical barrier) in 24, and that much higher in 11. Only 10 of the lower ones were converged saddles that lead to the products, and those were at most 0.5 eV lower.", "As a test of the program alone, VASP made r²SCAN+rVV10 single points on the same structures for 1099 steps of smaller fragments without spin. Its barriers differed from our DFT code's by a mean 0.004 eV (0.6% of their mean size), and by at most 0.03."], "outcome": "The top is a saddle that was converged on DFT's forces, with a negative curvature along its mode. DFT relaxations from its two sides gave the structures before and after it. Those could stop at 0.05 eV/Å, so either may be a shelf and no true minimum.", "top_above_the_reactants_eV": {"rev-vdW-DF2": 0.13, "r²SCAN+rVV10": 0.27, "optB88-vdW": 0.07, "RPBE": 0.12, "range": "0.20 eV, 136% of their mean size (0.20 eV without RPBE)"}, "top_above_the_free_molecule_eV": {"rev-vdW-DF2": -1.75, "r²SCAN+rVV10": -1.79, "optB88-vdW": -1.84, "RPBE": -1.13, "range": "0.71 eV, 44% of their mean size (0.09 eV without RPBE)", "signs": "agree"}, "reaction_energy_eV": {"rev-vdW-DF2": 0.06, "r²SCAN+rVV10": 0.05, "optB88-vdW": 0.03, "RPBE": 0.02, "range": "0.04 eV, of values near zero (0.03 eV without RPBE)", "signs": "too near zero to tell"}, "rates": {"about": "By transition-state theory, at kT/h over the highest in free energy of the top and the two sides, with no tunnelling, diffusion or count of equivalent paths. Where two fragments meet, a constant is per site, and is to be multiplied by both coverages. The adsorbate's atoms vibrate harmonically on a rigid slab, with imaginary modes and those under 50 cm⁻¹ raised to that, which understates the entropy of what is loosely bound.", "°C": [200, 300, 400], "forward": {"rev-vdW-DF2_zero_point_change_to_the_top_eV": -0.01, "rev-vdW-DF2_prefactor_over_the_top_at_300_°C_per_s": "1.6e+12", "log10_rate_constant_per_s": {"rev-vdW-DF2": [10.9, 11.2, 11.3], "r²SCAN+rVV10": [9.4, 9.9, 10.3], "optB88-vdW": [11.6, 11.7, 11.8], "RPBE": [11.0, 11.2, 11.4], "range": [2.2, 1.8, 1.5], "range_without_RPBE": [2.2, 1.8, 1.5]}}, "backward": {"rev-vdW-DF2_zero_point_change_to_the_top_eV": 0.0, "rev-vdW-DF2_prefactor_over_the_top_at_300_°C_per_s": "1.9e+12", "log10_rate_constant_per_s": {"rev-vdW-DF2": [11.5, 11.7, 11.8], "r²SCAN+rVV10": [9.9, 10.3, 10.6], "optB88-vdW": [11.9, 12.0, 12.0], "RPBE": [11.2, 11.4, 11.5], "range": [2.0, 1.7, 1.4], "range_without_RPBE": [2.0, 1.7, 1.4]}}, "from_the_gas": {"about": "Of an ideal gas that is trapped at every collision, and then either leaves or takes this step, on 15 sites a nm².", "collisions_per_site_and_s_at_10_Pa": [6200.0, 5600.0, 5200.0], "log10_chance_per_collision": {"rev-vdW-DF2": [0.0, 0.0, 0.0], "r²SCAN+rVV10": [0.0, 0.0, 0.0], "optB88-vdW": [0.0, 0.0, 0.0], "RPBE": [0.0, 0.0, 0.0], "range": [0.0, 0.0, 0.0], "range_without_RPBE": [0.0, 0.0, 0.0]}}}, "in_rev-vdW-DF2": {"apart": {"AlH(CH3)I*": "Al to 2 Al; H to 1 Al; I to 1 Al", "AlH(CH3)*": "Al to 3 Al; H to 1 Al", "I*": "I to 2 Al"}, "along_the_path": {"before": {"eV_against_the_top_on_the_structures_mesh": -0.07, "parting_Al1–I7_Å": 3.12, "bonded": "Al to 3 Al; H to 1 Al; I to 1 Al"}, "top": {"eV_against_the_top_on_the_structures_mesh": 0.0, "parting_Al1–I7_Å": 3.8, "bonded": "Al to 3 Al; H to 1 Al; I to 1 Al"}, "after": {"eV_against_the_top_on_the_structures_mesh": -0.07, "parting_Al1–I7_Å": 5.09, "bonded": "Al to 3 Al; H to 1 Al; I to 1 Al"}}, "at_the_top": {"bonds_to_the_slab_Å": {"Al1–Al(s)": [2.61, 2.62, 3.02], "H6–Al(s)": [1.71], "I7–Al(s)": [2.71]}, "own_bonds_Å": {"Al1–C2": 1.97, "C2–H3": 1.1, "C2–H4": 1.1, "C2–H5": 1.1, "Al1–H6": 1.77}, "bader_charge_e": -0.56, "bader_charges_e": {"Al1": 1.64, "C2": -0.71, "H3": 0.0, "H4": 0.0, "H5": 0.01, "H6": -0.83, "I7": -0.67}, "work_function_eV": {"clean": 4.06, "with_it": 4.4}, "largest_move_of_a_slab_atom_Å": 0.58, "wavenumbers_cm-1": "17i 31 53 69 100 115 157 190 202 481 617 637 647 1017 1162 1395 1398 1494 2935 3014 3028", "structure_Å": "Al1 0.00 0.00 2.16; C2 0.12 -0.01 4.12; H3 0.11 1.03 4.51; H4 -0.74 -0.54 4.57; H5 1.04 -0.50 4.46; H6 -1.24 1.24 1.85; I7 1.91 -3.25 2.68; Al(s) -1.64 1.66 0.24; Al(s) -0.87 -1.63 0.32; Al(s) 1.64 0.88 0.32; Al(s) 2.42 -2.43 0.15"}}, "notes": ["No barrier was sought between the gas and its adsorbed state."], "run_times": ["a search for a fragment's poses with the learned potential PET-MAD (95 atoms): 843 s on 16 vCPUs (AMD EPYC).", "a search for a step's saddles with the learned potential PET-MAD (95 atoms): 675 s on 16 vCPUs (AMD EPYC).", "rev-vdW-DF2 search for a saddle and its ends in our DFT code, with the learned potential PET-MAD choosing the steps, 2 runs (95 atoms): 532 to 1,169 s each on 16 vCPUs (AMD EPYC).", "rev-vdW-DF2 relaxation of a slab in our DFT code (88 atoms): 45 s on 16 vCPUs (AMD EPYC).", "rev-vdW-DF2 single point on a slab in our DFT code, with a search for lower electronic states, 3 runs (88 to 95 atoms): 29 to 292 s each on 16 vCPUs (AMD EPYC).", "r²SCAN+rVV10 single point on a slab in our DFT code, with a search for lower electronic states, 2 runs (88 to 95 atoms): 112 to 199 s each on 16 vCPUs (AMD EPYC).", "optB88-vdW single point on a slab in our DFT code, with a search for lower electronic states, 2 runs (88 to 95 atoms): 32 to 59 s each on 16 vCPUs (AMD EPYC).", "RPBE single point on a slab in our DFT code, with a search for lower electronic states, 2 runs (88 to 95 atoms): 34 to 54 s each on 16 vCPUs (AMD EPYC).", "searches for saddles and their ends with a learned potential, and not DFT (95 atoms): 13 s on one shared H100.", "rev-vdW-DF2 force constants of an adsorbate by finite differences in our DFT code, 2 runs (95 atoms): 444 to 791 s each on 16 vCPUs (AMD EPYC)."]}